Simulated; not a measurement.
{"formula": "GeSi", "space_group": "F-43m", "property": "point defect", "of": {"defect": "Co on Ge's site"}, "method": {"name": "r²SCAN supercell at one k-point, searched from several starting structures in PBEsol, corrected for its size, and set against HSE06's band edges, with the energies of the states that are stable or nearly so from a larger supercell of 128 atoms", "program": "VASP 6.6.1, with our DFT code for the band edges and the permittivity, and pydefect 0.10.1 for the correction", "known_error": "Twenty-nine levels of Ti to Cu, nearly all in tetrahedral semiconductors, were 0.2 eV from measured ones on average, but both in gaps of over 3.5 eV were 0.8 too high; formation energies were 0.5 eV off for Schottky and Frenkel pairs, nearly all in halides, and a like calculation of neutral oxygen vacancies was 0.8 eV off; those tests had no larger supercell. This method failed a later check on 3d metals on a host atom's site, though it would have passed without the cases in Ge. It missed 8 of 35 measured levels, and we allowed at most a fifth. With each missed one put at a band edge, it was off by 19% of the gap on average, and a guess of mid-gap by 23%. That leaves out 10 more, which it hadn't been run for. Of the 19 in hosts other than Ge it missed 1, and was off by 10%, against that guess's 24%."}, "caution": "Some of these results are doubtful; see the notes after them.", "structure": {"cell": {"a": 5.545}, "sites": [["Ge", "4a", 0, 0, 0], ["Si", "4c", 0.25, 0.25, 0.25]], "relaxed_in": "r²SCAN", "starting_structure": "a calculated one from the Materials Project"}, "values": {"host_band_gap_eV": 1.1, "stable_charges": [1, 0, -1, -2], "transition_levels": [{"charges": "+1/0", "above_valence_band_eV": 0.03, "below_conduction_band_eV": 1.07}, {"charges": "0/-1", "above_valence_band_eV": 0.45, "below_conduction_band_eV": 0.65}, {"charges": "-1/-2", "above_valence_band_eV": 1.04, "below_conduction_band_eV": 0.06}], "formation_energy_with_fermi_level_at_valence_band_top_eV": {"+1": 2.8, "0": 2.83, "-1": 3.28, "-2": 4.32, "-3": 5.9}, "formation_energy_with_fermi_level_in_mid_gap_eV": 2.73, "growth_for_these_energies": {"favours_the_defect": "most", "chemical_potentials_from_elements_at_0_K_eV": {"Co": -1.2, "Ge": 0.0}, "in_equilibrium_with": ["the phases into which the crystal would decompose, in its place", "elemental Ge", "elemental Si", "solid CoSi₂ from the Materials Project"]}, "unpaired_electrons": {"+1": 0, "0": 1, "-1": null, "-2": 1}, "capture_of_a_carrier": {"charge_before": 0, "captures": "electron", "zero_phonon_line_eV": 0.65, "relaxation_energy_eV": 0.29, "mean_phonon_energy_meV": 27, "huang_rhys_factor": 10.8, "classical_barrier_to_nonradiative_capture_eV": 0.11, "emission_peak_if_radiative_eV": 0.36, "emission_width_at_300_K_eV": 0.3}}, "ground_state": {"method": "r²SCAN", "program": "our DFT code", "energy_above_hull_meV_per_atom": 13, "magnetic_order": "none"}, "notes_on_the_results": {"notes": ["Charges from +1 to −3 were calculated, in a supercell of 54 atoms whose images lie 11.8 Å apart. There, at one mean-value k-point, away from Γ, VASP relaxed 26 defect structures with PBEsol, and then, with r²SCAN, the best at each charge that the defect held. A relaxation stops, often at its first step in the second functional, once it is predicted to gain under 4 meV more in the first or 8 meV in the second, and that gain is counted. One that runs out of steps may have up to 50 meV left. The size correction (after Kumagai and Oba) uses a static permittivity of 13.0.", "Aligned by the mean electrostatic potential, HSE06's valence-band top lies 0.20 eV below r²SCAN's, and its conduction-band bottom 0.13 eV above r²SCAN's, whose gap is 0.78 eV with the supercell's settings. Unless it is said below, a deep level stays put while those edges move, so its depth changes by that edge's shift.", "With r²SCAN, VASP also relaxed the states that are stable or nearly so in a larger supercell, of 128 atoms whose images lie 15.7 Å apart, and corrected them likewise. That changed their energies by −0.12 eV at +1, +0.06 eV at 0, +0.07 eV at 0 with the hole trapped, +0.15 eV at −1, +0.20 eV at −2 and +0.21 eV at −3. The results include those changes, while the structures, the relaxation that follows a capture and any other state's energy are the first cell's. Counting from the valence-band top, the first cell alone gave (0/−1) at 0.36 eV; (−1/−2) at 0.99 eV. A still larger cell might move (+1/0) and the formation energy by up to as much again, either way.", "At a charge of −1, it has 4 Si at 2.17 to 2.20 Å, where Ge had 4 Si at 2.40 Å, and lies 0.3 Å off the site. At a charge of −2, with one unpaired electron and 77% of the atoms' spin on one Co, it has 4 Si at 2.17 Å, where Ge had 4 Si at 2.40 Å. At a charge of 0, with one unpaired electron and 76% of the atoms' spin on one Co, it has 4 Si at 2.24 Å, where Ge had 4 Si at 2.40 Å. At a charge of +1, it has 4 Si at 2.25 Å, where Ge had 4 Si at 2.40 Å.", "These energies put the crystal 13 meV per atom above its competing phases of other formulas, which is within the functional's error, so it is taken as level with them, which narrows the chemical potentials' range or fixes them.", "At a charge of 0 the defect can capture an electron from the conduction-band bottom, which frees 0.65 eV. The atoms then move, by 3.0 amu^½ Å in mass-weighted distance, and give 0.29 eV to phonons, so the emission peaks at 0.36 eV. By the forces that set off that motion, the phonons' mean energy is 27 meV, and so the Huang–Rhys factor is 11. That makes the band 0.21 eV wide at half its height in the cold, and 0.30 eV at 300 K. The two states' parabolas cross 0.11 eV up, which is the classical barrier to capture without light. Any error in HSE06's gap passes into these energies. Stiff modes rule the phonons' mean energy, so the Huang–Rhys factor is a lower bound. This isn't the light of a transition within Co's own d or f shells, which wasn't calculated. In our tests in GaN, this method's emission peaks were 0.15 to 0.9 eV too low.", "Where Co has a partly filled d or f shell, its levels are less sure, since r²SCAN misplaces such a shell. The spin isn't settled, since in the first supercell, with two unpaired electrons the charge of −1 lies only about 0.08 eV higher than with none. That near the conduction-band bottom, and at so high a charge, (−1/−2) may not lie in the gap at all, given the error of the correction for the cell's size.", "At a charge of −3, where it isn't stable, the last carriers may be the band's own, which only so small a cell holds near the defect. The level (+1/0) lies inside r²SCAN's own valence band, and would leave the gap if it moved with that edge to HSE06's. The level (−1/−2) lies inside r²SCAN's own conduction band, and would leave the gap if it moved with that edge to HSE06's. The level (+1/0) lies so near the valence-band top that the charge +1 may not be stable. Only the nearest neighbours are listed, so longer bonds may be left out.", "Another form of this crystal is 5 meV per atom lower, so this one may be unstable to a distortion that this supercell can't hold.", "The functionals r²SCAN and HSE06 agree that this defect can turn negative (an acceptor level), but not on whether it can also turn positive (a donor level): in r²SCAN it is stable at a charge of +1, 0, −1 and −2; in HSE06 at 0, −1 and −2. A level counts here however deep it is, and needn't dope the crystal. Of the levels that can be compared, (0/−1) differs most: r²SCAN and HSE06 put it 41% and 69% of the way up their gaps, and differ by 28% of the gap. These results aren't independent: the hybrid starts from r²SCAN's structures and spins and tries no other charge, and r²SCAN takes HSE06's band edges. The defect wasn't calculated in DD-RSH-CAM.", "Across a series of dopants on Ge's site in this crystal, r²SCAN, HSE06 and DD-RSH-CAM mostly agree on the trend of the levels that all three give as values. Among 18 dopants, 131 pairs of those levels have the same charges and lie at least 5% of the gap apart in some functional, and all three put 125 of these pairs in the same order. That leaves out any level that one of them doesn't settle, on which they may agree less. On whether a dopant can turn positive, negative, both or neither anywhere in the gap, they agree for 22 of the 24 whose stable charges all three give.", "The remaining notes are on the crystal's structure and ground state.", "At its size, the gap in r²SCAN is typically 20 to 40% too narrow, by our tests, and can be under half the real one."]}, "run_times": {"this_property": ["Our DFT code, r²SCAN single point (2 atoms, 6×6×6 k-mesh): 2 s on 4 vCPUs (AMD EPYC 9R05).", "Our DFT code, HSE06 single point with band energies (2 atoms, 7×7×7 k-mesh, bands at 3 k-points): 6 s on 16 vCPUs (AMD EPYC).", "Our DFT code, r²SCAN single point with band energies (2 atoms, 432 k-points, bands at 4 k-points): 3 s on 4 vCPUs (Intel Xeon 6975P-C).", "Our DFT code, r²SCAN DFPT Γ-point phonons, permittivity and Born charges with their ground state (2 atoms, 7×7×7 k-mesh, 10×10×10 k-mesh for the density and further k-points of its own for the field's response): 12 s on 4 vCPUs (Intel Xeon 6975P-C).", "pydefect, finite-size charge corrections, 38 runs: 1 to 3 s each on 4 vCPUs (AMD EPYC), summing to 81 s.", "Its runs, timed or not, include those on the perfect crystal, and any on an element, but not those behind its hull of competing phases."]}}